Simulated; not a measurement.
{"material": "amorphous Si₄O₅N₂", "defect": "Y in place of Si", "method": "These results are calculated by density functional theory, in the hybrid HSE06 unless a key names another functional. The film is modelled by 6 periodic cells, with no surface, which were chosen from 32 for a low energy, a wide gap and few dangling bonds. First learned NEP potentials quenched them from the melt at about 4 K/ps and a chosen density, with springs against gas molecules, and the learned PET-MAD-S 1.6 annealed those. r²SCAN then aged each by keeping whichever of over 100 local disturbances lowered it, and r²SCAN+rVV10 relaxed it to zero stress. Plain r²SCAN then relaxed its atoms once more. Each site is a random Si atom of a cell. The film only relaxes about the defect, and isn't melted or annealed with it, so an impurity that was there during growth may be bonded otherwise. Our plane-wave PAW DFT code relaxed each charge at fixed volume and spin, first in r²SCAN (500 eV) from distorted starts and from the neighbouring charges' structures, and then in HSE06 (450 eV) from the best of those, at the k-point (¼, ¼, ¼), with Γ too for the band edges. Spin–orbit coupling and zero-point motion are left out. Charged cells have Kumagai and Oba's correction, and vertical levels that of Gake et al., both in our own code, with the film's dielectric constants from perturbation theory in r²SCAN, at Γ in one to three of its cells.", "known_error": "In our tests, mostly on vacancies, H and main-group guests in oxides and nitrides, a site's thermodynamic level in HSE06 moved by 0.05 eV in VASP at the same structures (root mean square), by 0.2 in a cell four times as large, and by 0.2 with 60% more starts, which moved a mean of six sites by 0.1. Most hardly moved, and a few by 1 eV or more. Those starts moved HSE06's vertical levels by 0.4 eV, and formation energies in both HSE06 and r²SCAN by 0.2, apart from two sites in Si₃N₄. Where we compared them, HSE06's gaps of such cells lay from about 1.5 eV under measured ones (SiO₂ and AlN) to about 1 over (Nb₂O₅), so whether a level near an edge is in a real film's gap isn't settled.", "check_against_measurements": "We found no measured level of an identified defect in an amorphous nitride. In HSE06, eleven vertical levels in amorphous oxides were 0.9 eV from measured absorption, photoemission and detrapping energies (root mean square), which misses our bar of 0.6, though an absorption also has the attraction that these leave out. The error in a change was 1.2 eV, against 2.1 for predicting none. HSE06's thermodynamic levels in two silicate glasses failed against redox potentials in melts: under 80% of pairs were in order, and changes were worse than predicting none. A melt compensates each charge and these cells don't, and the errors follow the defect's charge, by about 1 eV for each unit.", "warnings": ["Some of these results are doubtful; see the notes after them."], "definitions": "A level is the Fermi level at which two relaxed charges are equal in energy, whatever barrier lies between them. A vertical level keeps the atoms of its first charge, and has no attraction between electron and hole. Each method's edges are its own highest filled and lowest empty levels of the same cell with nothing added. They can be tail states, and they and the film's own traps can lie on the miscoordinated atoms that a fast quench leaves. U is the level at which a charge gains an electron less that at which it loses one. It is given only at sites where every carrier is on or beside the defect, and the spin on the Y changes in both steps with no bond between anions made or broken, so its mean needn't be the difference of the mean levels. A carrier counts as spread if under about half of it lies in a sphere of 15 atoms' volume. So small a cell can't hold a shallow, hydrogen-like state. A state with no unpaired electron is spin-restricted. Each method has its own state of each charge, which is the lowest that it found, except that one with a spread carrier has to be 0.7 eV lower to count, and one with a carrier trapped elsewhere 0.5 eV. Charges that weren't tried can be lower, as the film itself can trap further carriers. A bond is any contact within 0.45 Å of the covalent radii's sum that no third atom bridges at over 80°. Formation energies have the Fermi level at the method's own valence edge, and exchange atoms with hcp Y and Si. They leave out what the glass itself gained, where undoing the defect shows a gain. If the Y held all the change, its formal valence would be the charge plus 4. An atom's spin or share is that in its Voronoi cell.", "charges_tried": ["0", "−1"], "site": "2 of 6", "place_angstrom": [5.29, 8.89, 5.67], "bonds_of_the_Si_that_was_there_in_r2scan": "O at 1.58, O at 1.60, O at 1.60, O at 1.62 Å", "the_host_cells_atoms_by_number_of_bonds_in_r2scan": {"N": {"3": 20}, "O": {"2": 50}, "Si": {"4": 40}}, "structure_before_relaxing_made_from_the_r2scan_host": {"lattice_angstrom": [[11.634, -0.256, 0.171], [-0.246, 10.845, -0.217], [0.17, -0.221, 11.274]], "positions_angstrom": {"N1": [8.32, 10.47, 7.7], "N2": [6.98, 2.44, 10.48], "N3": [9.08, 9.71, 2.35], "N4": [3.96, 1.21, 9.97], "N5": [8.33, 8.08, 0.65], "N6": [2.62, 1.89, 1.25], "N7": [1.81, 10.09, 5.14], "N8": [1.41, 1.36, 3.61], "N9": [5.89, -0.08, 9.21], "N10": [10.74, 10.32, 4.77], "N11": [5.42, 3.19, 5.36], "N12": [10.48, 3.26, 8.0], "N13": [1.07, 9.55, 2.85], "N14": [8.21, -0.28, 4.99], "N15": [11.22, 9.08, 0.45], "N16": [10.86, 7.43, 2.22], "N17": [5.6, 4.95, 9.58], "N18": [10.18, 1.37, 3.58], "N19": [5.34, 3.08, 8.09], "N20": [-0.11, 7.8, 4.72], "O21": [5.24, 10.31, 4.9], "O22": [11.15, 0.43, 7.83], "O23": [4.52, 2.61, 2.85], "O24": [7.87, 3.74, 8.15], "O25": [1.38, 0.36, 10.49], "O26": [5.9, 7.86, 4.61], "O27": [11.75, 2.07, 5.91], "O28": [9.12, 4.36, 5.88], "O29": [1.71, 5.86, 5.17], "O30": [5.25, 1.02, 0.85], "O31": [6.88, 5.55, 5.53], "O32": [10.81, 0.75, 0.96], "O33": [8.95, 2.41, 1.3], "O34": [11.31, 6.09, 7.1], "O35": [4.63, 5.37, 6.89], "O36": [10.32, 8.5, 7.99], "O37": [0.43, 4.8, 9.52], "O38": [9.09, 1.88, 6.39], "O39": [10.16, 10.27, 9.82], "O40": [7.41, 8.49, 9.22], "O41": [11.44, 5.17, 3.67], "O42": [3.54, 6.33, 0.11], "O43": [1.93, 2.99, 10.53], "O44": [6.6, 1.35, 3.65], "O45": [4.68, 5.6, 4.21], "O46": [3.8, 8.44, 5.98], "O47": [1.3, 2.67, 8.06], "O48": [5.39, 4.92, 1.01], "O49": [9.62, 3.59, 10.44], "O50": [6.78, 3.88, 3.09], "O51": [9.83, 5.87, 9.06], "O52": [6.67, 6.44, 2.63], "O53": [2.02, 3.88, 3.31], "O54": [6.73, 1.18, 6.71], "O55": [2.93, 9.96, 7.92], "O56": [6.09, 7.11, 11.06], "O57": [4.26, 7.54, 2.4], "O58": [2.06, 6.27, 2.49], "O59": [3.76, 0.11, 2.95], "O60": [8.78, 6.82, 6.79], "O61": [7.9, 4.72, 0.89], "O62": [6.95, 9.66, 11.48], "O63": [6.14, 9.01, 7.02], "O64": [4.24, 1.04, 7.07], "O65": [9.13, 6.36, 4.19], "O66": [6.45, 9.67, 2.68], "O67": [0.09, 3.08, 1.82], "O68": [2.95, 4.62, 8.71], "O69": [2.01, 8.18, 0.84], "O70": [1.51, 8.06, 6.86], "Si71": [2.51, 9.27, 6.49], "Si72": [1.54, 2.6, 2.43], "Si73": [11.56, 1.11, 4.63], "Si74": [6.72, -0.16, 4.16], "Si75": [0.34, 9.4, 4.43], "Si76": [10.49, 4.37, 9.31], "Si77": [3.0, 7.06, 1.46], "Si78": [7.26, 8.17, 10.78], "Si79": [9.61, -0.23, 3.99], "Si80": [10.37, 1.9, 1.97], "Si81": [0.77, 6.97, 5.93], "Si82": [4.51, 4.57, 8.3], "Si83": [0.61, 8.67, 1.5], "Si84": [8.27, 3.31, 0.14], "Si85": [5.83, 2.75, 3.75], "Si86": [5.39, 4.93, 5.53], "Si87": [6.72, 4.99, 1.93], "Si88": [8.46, 5.8, 5.57], "Si89": [2.5, 1.51, 10.84], "Si90": [2.34, -0.09, 3.72], "Si91": [1.65, 3.8, 9.18], "Si92": [5.25, 5.72, 11.05], "Si93": [8.2, 0.55, 6.51], "Si94": [1.43, 5.33, 3.64], "Si95": [11.58, -0.48, 11.16], "Si96": [4.25, 0.28, 8.54], "Si97": [6.59, 3.53, 9.15], "Si98": [11.54, 2.0, 7.51], "Si99": [5.68, 1.1, 10.53], "Si100": [7.59, 9.44, 1.58], "Si101": [9.94, 10.1, 8.23], "Si102": [10.06, 6.89, 7.78], "Si103": [6.86, 9.72, 8.29], "Si104": [9.06, 3.33, 7.1], "Si105": [5.33, 6.9, 3.45], "Si106": [5.42, 2.12, 6.72], "Si107": [4.08, 1.36, 1.93], "Si108": [10.67, 6.61, 3.7], "Si109": [9.84, 8.48, 1.32], "Y110": [5.29, 8.89, 5.67]}}, "gap_in_hse06_ev": 5.33, "gap_in_r2scan_ev": 4.35, "levels": [{"charges": "0/−1", "above_valence_edge_in_hse06_ev": 1.38, "below_conduction_edge_in_hse06_ev": 3.95, "above_valence_edge_in_r2scan_ev": 0.75, "notes_on_hse06": ["Here a carrier lies mainly on the film's atoms beyond the defect's first neighbours at charge 0, in a trap that the film has anyway or that the defect made."]}], "states_in_hse06": [{"charge": "0", "unpaired_electrons": 1, "carriers": "some trapped elsewhere in the film", "lowest_of_the_charges_tried_at_fermi_levels": "below 1.38 eV", "formation_energy_in_r2scan_ev": 1.42, "bonds_of_the_added_Y": "O at 2.00, O at 2.05, O at 2.32, O at 2.34, N at 2.63, O at 2.66, O at 2.86 Å", "atoms_with_most_spin": [{"atom": "N5", "spin": 0.86, "from_the_added_atom_angstrom": 6.4, "bonds": "Si at 1.71, Si at 1.72 Å"}], "unpaired_electrons_tried_in_either_method": [1], "starts": {"HSE06": 3, "r²SCAN": 10}, "largest_force_ev_per_angstrom": 0.023, "relaxed_positions_of_atoms_that_moved_over_0.15_angstrom": {"N1": [8.43, 10.46, 7.84], "N3": [8.69, 9.33, 2.65], "N5": [8.65, 7.7, 0.37], "N6": [2.74, 1.96, 1.33], "N7": [1.71, 10.18, 5.24], "N11": [5.42, 3.55, 5.34], "N13": [1.15, 9.45, 2.96], "N14": [8.14, -0.09, 5.14], "N15": [11.04, 9.29, 0.79], "N17": [5.44, 4.83, 9.49], "N18": [10.11, 1.16, 3.47], "N19": [5.26, 3.05, 7.9], "O21": [5.41, 11.88, 4.77], "O23": [4.96, 2.52, 2.81], "O25": [1.4, 0.36, 10.77], "O26": [6.03, 8.7, 3.59], "O28": [8.94, 4.38, 5.9], "O31": [6.87, 5.97, 5.62], "O32": [10.47, 0.91, 0.71], "O33": [8.86, 2.62, 1.39], "O34": [11.49, 6.04, 7.14], "O35": [4.56, 5.55, 6.89], "O36": [10.5, 8.49, 7.9], "O39": [10.38, 10.1, 9.79], "O40": [7.59, 8.86, 9.74], "O42": [3.45, 6.46, -0.11], "O44": [7.47, 2.45, 3.95], "O45": [4.8, 6.23, 4.28], "O46": [3.85, 8.72, 5.56], "O48": [5.19, 5.01, 0.93], "O50": [6.57, 4.52, 3.13], "O52": [6.57, 6.78, 2.24], "O54": [6.87, 1.28, 7.03], "O55": [3.06, 9.86, 7.91], "O56": [6.2, 6.9, 10.82], "O57": [4.08, 7.69, 2.15], "O58": [2.08, 6.13, 2.33], "O60": [8.95, 6.83, 6.83], "O61": [7.73, 4.81, 0.74], "O62": [6.66, 8.98, 12.21], "O63": [6.3, 8.91, 7.37], "O64": [4.45, 0.83, 7.03], "O66": [6.63, 11.03, 2.63], "O68": [2.87, 4.57, 8.57], "O69": [1.76, 8.13, 0.75], "O70": [1.74, 7.96, 6.81], "Si74": [7.11, 0.94, 4.23], "Si77": [2.86, 7.07, 1.27], "Si78": [7.3, 8.02, 11.07], "Si79": [9.52, -0.39, 4.05], "Si81": [0.92, 6.9, 5.93], "Si82": [4.42, 4.53, 8.15], "Si83": [0.51, 8.7, 1.61], "Si85": [6.02, 3.19, 3.81], "Si86": [5.39, 5.3, 5.53], "Si87": [6.57, 5.24, 1.73], "Si92": [5.12, 5.7, 10.88], "Si93": [8.31, 0.62, 6.74], "Si97": [6.46, 3.46, 9.06], "Si100": [6.99, 9.47, 2.41], "Si102": [10.24, 6.88, 7.79], "Si103": [6.97, 9.75, 8.54], "Si105": [5.28, 7.28, 3.14], "Si106": [5.48, 2.08, 6.48], "Si109": [9.69, 8.45, 1.5], "Y110": [5.58, 9.73, 5.64]}}, {"charge": "−1", "unpaired_electrons": 0, "lowest_of_the_charges_tried_at_fermi_levels": "above 1.38 eV", "formation_energy_in_r2scan_ev": 2.17, "correction_included_in_hse06_ev": 0.1, "bonds_of_the_added_Y": "O at 2.00, O at 2.04, O at 2.31, O at 2.31, N at 2.63, O at 2.68, O at 2.88 Å", "unpaired_electrons_tried_in_either_method": [0], "starts": {"HSE06": 1, "r²SCAN": 7}, "largest_force_ev_per_angstrom": 0.019, "relaxed_positions_of_atoms_that_moved_over_0.15_angstrom": {"N1": [8.42, 10.46, 7.84], "N3": [8.71, 9.33, 2.65], "N5": [8.68, 7.68, 0.36], "N6": [2.73, 1.97, 1.33], "N7": [1.7, 10.2, 5.26], "N11": [5.42, 3.56, 5.34], "N13": [1.18, 9.44, 2.98], "N14": [8.15, -0.09, 5.13], "N15": [11.06, 9.34, 0.83], "N17": [5.43, 4.83, 9.5], "N18": [10.12, 1.16, 3.47], "N19": [5.26, 3.06, 7.9], "O21": [5.42, 11.89, 4.76], "O23": [4.96, 2.53, 2.81], "O25": [1.4, 0.37, 10.75], "O26": [6.04, 8.71, 3.58], "O28": [8.94, 4.38, 5.91], "O31": [6.87, 5.96, 5.62], "O32": [10.49, 0.97, 0.68], "O33": [8.85, 2.62, 1.4], "O34": [11.49, 6.05, 7.15], "O35": [4.57, 5.55, 6.89], "O36": [10.49, 8.48, 7.91], "O39": [10.39, 10.11, 9.79], "O40": [7.54, 8.85, 9.72], "O42": [3.47, 6.49, -0.11], "O44": [7.48, 2.44, 3.94], "O45": [4.79, 6.25, 4.3], "O46": [3.84, 8.74, 5.55], "O48": [5.19, 5.01, 0.93], "O50": [6.57, 4.52, 3.12], "O52": [6.54, 6.78, 2.27], "O54": [6.87, 1.29, 7.02], "O56": [6.23, 6.9, 10.82], "O57": [4.06, 7.7, 2.18], "O58": [2.09, 6.12, 2.31], "O59": [3.76, 0.18, 3.09], "O60": [8.95, 6.83, 6.82], "O61": [7.73, 4.8, 0.74], "O62": [6.66, 8.98, 12.18], "O63": [6.29, 8.94, 7.33], "O64": [4.44, 0.85, 7.02], "O66": [6.63, 11.01, 2.62], "O68": [2.86, 4.57, 8.55], "O69": [1.76, 8.14, 0.76], "O70": [1.74, 7.97, 6.81], "Si74": [7.11, 0.94, 4.21], "Si77": [2.86, 7.09, 1.27], "Si78": [7.42, 7.98, 11.09], "Si79": [9.52, -0.4, 4.03], "Si82": [4.42, 4.53, 8.15], "Si83": [0.5, 8.72, 1.62], "Si85": [6.02, 3.2, 3.8], "Si86": [5.39, 5.3, 5.53], "Si87": [6.57, 5.26, 1.72], "Si92": [5.15, 5.73, 10.88], "Si93": [8.3, 0.61, 6.74], "Si97": [6.45, 3.47, 9.07], "Si100": [7.02, 9.46, 2.38], "Si102": [10.23, 6.88, 7.8], "Si103": [6.95, 9.73, 8.54], "Si105": [5.27, 7.29, 3.15], "Si106": [5.48, 2.08, 6.47], "Si109": [9.66, 8.4, 1.42], "Y110": [5.58, 9.74, 5.6]}}], "notes_on_the_results": {"warnings": ["HSE06 often shares a hole between two O in silica, as at five of our six sites of Al there, where spin resonance finds it on one."]}}